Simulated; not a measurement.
{"formula": "Be2PN3", "space_group": "Cmc2_1", "property": "surface energy and band edges", "of": {"face": "(1 0 0)", "termination": "Be, with N at 0.10 Å beneath it as cut"}, "method": {"name": "r²SCAN on a slab, with HSE06 for the band edges that are marked so", "program": "dft", "known_error": "In our tests on ten faces, ionisation energies were on average 0.4 eV off in HSE06 and 0.8 in r²SCAN, and up to 1.1 and 1.7 too low (MgO), and seven faces' affinities 0.3 and 0.4 eV off on average, and up to 0.9 and 1.2; the surface energy is untested."}, "notes": ["The band edges are the crystal's own, and leave out the face's states in the gap.", "The cut breaks 18.0 Be–N (1.72 Å) bonds per nm², for the two new faces together.", "The slab is bare and stoichiometric. A learned potential (PET-OMat) chose its cut and starting positions, from which r²SCAN relaxed it, with its middle held. A reconstruction may have been missed.", "The remaining notes are on the crystal's structure and ground state.", "The gap in r²SCAN is typically 20 to 30% too narrow, by our tests."], "caution": "Some of these results are doubtful; see the notes after them.", "structure": {"cell": {"a": 8.428, "b": 4.873, "c": 4.564}, "sites": [["Be", "8b", 0.1714, 0.1613, 0], ["P", "4a", 0, 0.3236, 0.484], ["N", "4a", 0, 0.3509, 0.8554], ["N", "8b", 0.16, 0.1733, 0.3794]], "relaxed_in": "r²SCAN", "starting_structure": "a calculated one, made by putting other elements into a structure from the Materials Project or the Crystallography Open Database and relaxing it with the learned potential PET-OMat", "slab": {"atoms": 60, "thickness_A": 21.1, "surface_cell": {"a": 4.56, "b": 4.87, "gamma": 90.0}}}, "values": {"surface_energy_J_per_m2": 1.66, "ionisation_energy_eV": 6.66, "electron_affinity_eV": 1.13, "ionisation_energy_hse06_eV": 7.28, "electron_affinity_hse06_eV": 0.95, "gap_at_face_eV": 5.2, "filled_surface_states_above_valence_top_eV": 0.18, "empty_surface_states_below_conduction_bottom_eV": 0.15, "tensile_surface_stress_averaged_over_directions_N_per_m": -0.6, "outer_atoms_move_out_from_slab_middle_A": {"Be": -0.23}}, "ground_state": {"method": "r²SCAN", "program": "dft", "energy_above_hull_meV_per_atom": 0, "magnetic_order": "none"}, "notes_on_the_results": {"notes": ["The lowest of the face's empty states lies only 1.29 eV under the vacuum level, and so may reach well outside the face."]}, "run_times": {"this_property": ["The learned potential PET-OMat, first guess at the structure, which DFT may not use (12 atoms): 9 s on 4 vCPUs (AMD EPYC).", "The learned potential PET-OMat, screening and relaxations of candidate slabs, 3 runs (at most 128 atoms): from 94 s (1 face) to 5.8 min (12 faces) on 16 vCPUs, summing to 9.2 min.", "r²SCAN relaxation in a fixed cell, 6 runs (cell with vacuum): from 12 s (36 atoms, 16 k-points, 4 steps) to 48 s (96 atoms, 8 k-points, 5 steps) on 16 vCPUs (AMD EPYC), summing to 2.2 min.", "r²SCAN single point, 7 runs: from 14 s (12 atoms, 150 k-points) to 48 s (36 atoms, 25 k-points, cell with vacuum) on 4 vCPUs, summing to 2.5 min.", "r²SCAN single point, 5 runs (cell with vacuum): from 12 s (36 atoms, 25 k-points) to 52 s (96 atoms, 15 k-points) on 16 vCPUs (AMD EPYC), summing to 1.9 min.", "r²SCAN single point with band energies, 3 runs (cell with vacuum): from 29 s (60 atoms, 25 k-points, bands at 28 k-points) to 65 s (96 atoms, 15 k-points, bands at 22 k-points) on 16 vCPUs (AMD EPYC), summing to 2.2 min.", "r²SCAN single point with band energies, 2 runs (12 atoms, bands at 1 k-point): 10 s (64 k-points) and 10 s (105 k-points) on 4 vCPUs (Intel Xeon).", "HSE06 single point with band energies (12 atoms, 64 k-points, bands at 4 k-points): 8 s on 16 vCPUs (AMD EPYC).", "HSE06 single point, 3 runs (cell with vacuum): from 55 s (36 atoms, 9 k-points) to 2.7 min (60 atoms, 6 k-points) on 16 vCPUs (AMD EPYC), summing to 4.6 min.", "Together these used 5.6 vCPU-hours.", "These runs were for 3 cuts of its faces together."]}}